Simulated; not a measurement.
{"stack_from_the_bottom_up": "Mo(110) | 4 atomic planes of Mo2N(001) | Mo(110)", "subject": "The electrical resistance and the adhesion of a thin crystalline layer between two conductors, as at the floor of a via in a chip's wiring.", "series": ["Conductors on both sides of 4 atomic planes of Mo2N(001) (what changes is the conductor, and with it the match of the lattices)", "Liners between two crystals of Mo(110) (what changes is the liner, which is one sheet, a film of about 1 nm, or a few such films)"], "method": {"structure": "Plane-wave PAW r²SCAN in our DFT code, at 0 K, with a smooth cutoff centred on 510 eV and no spin–orbit coupling. The slab has 116 atoms and 56 Å², with vacuum beyond it and a dipole correction. Its crystals share one plane lattice, at which each bulk was relaxed along the normal. Each lead's outer planes keep that bulk's spacing, and the upper ones move as one block. The rest was relaxed with 14 k-points in the plane and 0.2 eV of Gaussian smearing, without spin.", "search": "The learned potentials PET-MAD-XS and PET-MAD proposed forms, in 1,935 relaxations and short anneals. Those varied each crystal's translation and twin, and the number of each lead's atoms at its face (by whole formula units), which come from or go to its bulk. The first, independent searches ended 0.11 and 0.14 J/m² over PET-MAD's lowest, and others went on from their forms, so a lower one may well exist. r²SCAN relaxed 8 forms, and the lowest that kept both leads' crystals whole is given, whose start PET-MAD had put 0.01 J/m² over its own. The faces, their terminations and orientation, and the repeat were chosen, and not searched. The interfaces were kept sharp, so mixing and reaction weren't tried.", "resistance": "Landauer transmission at zero bias between two semi-infinite perfect crystals, from plane-wave PAW DFT in our DFT code, in r²SCAN, PBEsol and LAK (the meta-GGA of Lebeda, Aschebrock and Kümmel), all on one structure. The junction's potential comes from a slab of 196 atoms, with about 15 Å or more of each crystal, k-points that span 38 Å or more, a Gaussian smearing of 0.1 eV and no search for lower electronic states. Each crystal's potential comes from a bulk run of its own. The plane waves fade out smoothly around 510 eV in r²SCAN, 480 eV in PBEsol and 570 eV in LAK. The conductance per area, G, is averaged over the electrons' energies at 300 K, with the atoms at rest, and is summed over 90 inequivalent k-points in r²SCAN, on a fixed mesh of 22×8. With G₁ and G₂ the perfect crystals' ballistic conductances, the specific resistance is 1/G − (1/G₁ + 1/G₂)/2, a formula that takes the arriving electrons' directions to be randomised. 1 fΩ m² is 10⁻¹⁵ Ω m².", "adhesion": "The work of adhesion parts two materials. A bare lead is left with a perfect, pure face, for which any atoms come from or go to its bulk, and a film stays on its other side. The stack has the same layers from both ends, so only its upper side was parted. Each half keeps the stack's plane lattice, and was shaken and relaxed by r²SCAN, with no search for reconstructions. The energies are single points with 32 k-points and 0.15 eV of smearing, extrapolated to none, each with a search for lower electronic states, which tries other magnetic orders in r²SCAN only. PBEsol and RPBE use r²SCAN's structures, scaled evenly to their own mean volume of the two leads."}, "checks_and_errors": {"resistance": "This method missed its lab check. On sharp joins of 27 pairs of elemental metals, the main method differed from the resistances measured in cold, mostly sputtered multilayers by a factor of 1.8 on average, with 16 too high, and several off by over threefold. A magnet counted by a quarter of the sum of its two spins' resistances. Without the 4 pairs that mix most in those samples the mean factor was 1.6. Where two pairs' measurements differ by over 75%, it ordered them rightly 83% of the time. Through a layer of h-BN it was many orders of magnitude under the one measurement, whose transferred sheet may not have been in clean contact. We found no usable measurement for a conducting liner, a residue or a compound's join. As a second code, SIESTA with TBtrans repeated 88 of our smaller junctions in PBEsol, on the same structures and by the same formula. Of those, 53 had a liner or residue, and 81 were drawn at random. It gave no result on 2 more. It hadn't finished 2 more. Our DFT code's whole resistance differed from SIESTA's by a median 1.9%, and by at most 17%.", "adhesion": "Works of adhesion missed our lab check, on 12 similar pairs, nearly all with Cu. Clean cells at 0 K differed from the measurements, most of which were made hot, by 99% of their size on average (10 too high).", "our_tests_of_these_stacks": "In 12 stacks, longer leads with refined k-points moved the resistance by under 4%, but by 9% through graphene. In eight, denser k-points moved the work by under 1%. Relaxing 4 Å more of each lead moved the work by up to 3%, and the resistance by up to 4% in six joins and by 5, 9 and 21% through three crystalline films. In 11 such stacks drawn at random, a search of twice the effort from another seed found a form over 0.01 J/m² lower once, by 0.08 J/m². The match matters more: Mo(001) | TiN(001) | Mo(001) had about three times the resistance and twice the adhesion with Mo[100] along TiN[110], atom for atom, as with their cube axes aligned, at 8:9 cells.", "limits": "The film has no vacancies or grain boundaries, and its atoms are at rest, so it lacks a real film's own resistivity, and its resistance needn't rise with its thickness. A real liner is often amorphous, off its formula or oxidised. A small repeat has no widely spaced misfit dislocations, and fixes the crystals' orientation and strain."}, "layers_in_r²SCAN": {"lower Mo": {"crystal": "bcc", "surface_cells": 8, "principal_strains_in_the_plane_percent": [0.4, -1.5], "strain_along_the_normal_percent": 0.6}, "Mo2N": {"crystal": "fcc metal with ordered N in half of its octahedral holes", "surface_cells": 3, "principal_strains_in_the_plane_percent": [3.2, -0.8], "height_from_its_lowest_atom_to_its_highest_A": 6.38, "mean_and_largest_distance_of_an_atom_from_its_crystal's_site_A": [0.44, 3.08], "least_angle_between_its_closest_rows_of_metal_atoms_and_those_of_the_crystal_below_deg": 8}, "upper Mo": {"crystal": "bcc", "surface_cells": 8, "principal_strains_in_the_plane_percent": [0.4, -1.5], "strain_along_the_normal_percent": 0.6, "least_angle_between_its_closest_rows_of_metal_atoms_and_those_of_the_crystal_below_deg": 8}, "atoms_added_to_the_lower_and_the_upper_lead's_perfect_face": [0, 0]}, "resistance": {"by_method": {"r²SCAN": {"specific_resistance_fOhm_m2": 2.38, "conductance_per_fOhm_m2": 0.3089, "perfect_crystal's_ballistic_conductance_per_fOhm_m2": 1.16, "percent_of_channels_reflected": 73.4, "change_in_the_resistance_on_every_other_k_point_percent": 0.3}, "PBEsol": {"specific_resistance_fOhm_m2": 2.15, "conductance_per_fOhm_m2": 0.3358, "perfect_crystal's_ballistic_conductance_per_fOhm_m2": 1.21, "percent_of_channels_reflected": 72.2, "change_in_the_resistance_on_every_other_k_point_percent": 0.6}, "LAK": {"specific_resistance_fOhm_m2": 2.62, "conductance_per_fOhm_m2": 0.2847, "perfect_crystal's_ballistic_conductance_per_fOhm_m2": 1.12, "percent_of_channels_reflected": 74.5, "change_in_the_resistance_on_every_other_k_point_percent": 1.0}}, "range_across_methods_as_percent_of_their_mean": 19.5, "what_it_adds_to_a_via_of_10_by_10_nm_in_r²SCAN_ohm": 23.8}, "adhesion": {"Mo2N | upper Mo": {"work_of_adhesion_J_m2": {"r²SCAN": 4.19, "PBEsol": 4.37, "RPBE": 3.46}, "work_functions_of_the_parted_faces_in_r²SCAN_eV": {"lower half": 3.75, "upper half": 4.56}}}, "with_copper_for_comparison": {"Cu(111) | 4 atomic planes of Mo2N(001) | Cu(111)": {"specific_resistance_fOhm_m2": {"r²SCAN": 2.49, "PBEsol": 2.43, "LAK": 2.53}, "work_of_adhesion_J_m2": {"r²SCAN": 2.37, "PBEsol": 2.6, "RPBE": 1.74}}}, "bonds_and_charges_in_r²SCAN": {"lower Mo | Mo2N": {"spacing_of_the_two_first_layers_A": 2.28, "their_ranges_of_heights_A": [0.55, 0.31], "pairs_of_the_two_materials": {"Mo-N": {"shortest_A": 2.07, "within_2.59_A": {"per_nm2": 5.4, "mean_A": 2.2}}, "Mo-Mo": {"shortest_A": 2.46, "within_3.48_A": {"per_nm2": 43.2, "mean_A": 2.99}}}, "atoms_at_the_interface": {"lower Mo": {"Mo": {"atoms": 8, "mean_bader_charge_e": 0.08}}, "Mo2N": {"Mo": {"atoms": 6, "mean_bader_charge_e": 0.67}, "N": {"atoms": 3, "mean_bader_charge_e": -1.53}}}}, "Mo2N | upper Mo": {"spacing_of_the_two_first_layers_A": 2.24, "their_ranges_of_heights_A": [0.28, 0.47], "pairs_of_the_two_materials": {"N-Mo": {"shortest_A": 2.08, "within_2.59_A": {"per_nm2": 5.4, "mean_A": 2.15}}, "Mo-Mo": {"shortest_A": 2.49, "within_3.48_A": {"per_nm2": 43.2, "mean_A": 2.96}}}, "atoms_at_the_interface": {"Mo2N": {"Mo": {"atoms": 6, "mean_bader_charge_e": 0.62}, "N": {"atoms": 3, "mean_bader_charge_e": -1.5}}, "upper Mo": {"Mo": {"atoms": 8, "mean_bader_charge_e": 0.09}}}}, "the leads' deeper relaxed planes": {"lower Mo": {"Mo": {"atoms": 16, "mean_bader_charge_e": 0.01}}, "upper Mo": {"Mo": {"atoms": 16, "mean_bader_charge_e": 0.01}}}, "net_bader_charge_e_per_nm2": {"lower Mo": 1.3, "Mo2N": -2.9, "upper Mo": 1.5}}, "notes": ["The Mo2N is partly rebuilt, with its atoms 0.4 Å from its crystal's sites on average, and up to 3.1 Å.", "r²SCAN found moments of up to 0.7 μB in the lower half, counting the slab's far faces.", "RPBE found moments of up to 0.4 μB in the lower half, counting the slab's far faces."], "structure": {"about": "The relaxed slab. Its first 16 atoms and its next 16 are perfect crystal, which the lower and the upper lead continue.", "cell_A": [[4.3888, 0.0, 0.0], [0.0, 12.6567, 0.0], [0.0, 0.0, 42.0]], "atoms_A": [["Mo", 0.0, 6.328, 8.742], ["Mo", 2.194, 4.746, 8.742], ["Mo", 0.0, 3.164, 8.742], ["Mo", 2.194, 1.582, 8.742], ["Mo", 0.0, 0.0, 8.742], ["Mo", 2.194, 11.075, 8.742], ["Mo", 0.0, 9.492, 8.742], ["Mo", 2.194, 7.91, 8.742], ["Mo", 0.0, 4.746, 6.5], ["Mo", 2.194, 3.164, 6.5], ["Mo", 0.0, 1.582, 6.5], ["Mo", 2.194, 0.0, 6.5], ["Mo", 0.0, 11.075, 6.5], ["Mo", 2.194, 9.492, 6.5], ["Mo", 0.0, 7.91, 6.5], ["Mo", 2.194, 6.328, 6.5], ["Mo", 2.13, 11.576, 32.784], ["Mo", 4.324, 9.994, 32.784], ["Mo", 2.13, 8.412, 32.784], ["Mo", 4.324, 6.83, 32.784], ["Mo", 2.13, 5.248, 32.784], ["Mo", 4.324, 3.666, 32.784], ["Mo", 2.13, 2.084, 32.784], ["Mo", 4.324, 0.502, 32.784], ["Mo", 2.13, 0.502, 35.026], ["Mo", 4.324, 11.576, 35.026], ["Mo", 2.13, 9.994, 35.026], ["Mo", 4.324, 8.412, 35.026], ["Mo", 2.13, 6.83, 35.026], ["Mo", 4.324, 5.248, 35.026], ["Mo", 2.13, 3.666, 35.026], ["Mo", 4.324, 2.084, 35.026], ["Mo", 0.0, 10.936, 15.594], ["Mo", 2.196, 9.31, 15.377], ["Mo", -0.001, 7.793, 15.335], ["Mo", 2.193, 6.358, 15.151], ["Mo", -0.003, 4.858, 15.402], ["Mo", 2.191, 3.329, 15.644], ["Mo", 0.0, 1.662, 15.654], ["Mo", 2.197, 0.029, 15.697], ["Mo", 0.001, 9.515, 13.198], ["Mo", 2.194, 7.928, 13.09], ["Mo", 0.0, 6.322, 13.071], ["Mo", 2.193, 4.7, 13.154], ["Mo", -0.002, 3.158, 13.298], ["Mo", 2.194, 1.582, 13.35], ["Mo", 0.001, 0.013, 13.391], ["Mo", 2.194, 11.094, 13.314], ["Mo", 0.0, 7.919, 10.931], ["Mo", 2.194, 6.324, 10.928], ["Mo", -0.001, 4.717, 10.963], ["Mo", 2.194, 3.138, 11.008], ["Mo", 0.0, 1.571, 11.033], ["Mo", 2.195, 0.009, 11.05], ["Mo", 0.0, 11.097, 11.02], ["Mo", 2.195, 9.518, 10.97], ["Mo", 2.173, 10.436, 17.603], ["Mo", 2.188, 6.04, 17.586], ["Mo", 2.206, 1.947, 17.877], ["N", 0.012, 10.684, 17.651], ["N", 2.178, 4.05, 17.893], ["N", 2.214, 12.532, 17.845], ["Mo", 4.364, 8.584, 17.711], ["Mo", 4.376, 3.95, 17.844], ["Mo", 4.378, 0.157, 17.85], ["Mo", 0.153, 10.496, 19.786], ["Mo", 4.38, 6.286, 19.406], ["Mo", -0.002, 2.038, 19.84], ["N", 2.344, 10.489, 19.721], ["N", 2.189, 6.26, 19.681], ["N", 2.185, 2.042, 20.028], ["Mo", 2.199, 8.349, 19.555], ["Mo", 2.16, 4.132, 19.991], ["Mo", 2.168, 12.601, 20.002], ["Mo", 4.37, 8.36, 21.483], ["Mo", 4.376, 4.223, 21.706], ["Mo", 4.365, 12.523, 21.719], ["N", 4.343, 6.309, 21.542], ["N", 4.346, 2.099, 21.966], ["N", 4.125, 10.432, 21.794], ["Mo", 2.131, 6.372, 21.767], ["Mo", 2.137, 2.047, 22.12], ["Mo", 1.944, 10.323, 21.709], ["Mo", 2.144, 8.2, 23.707], ["Mo", 2.149, 4.618, 23.759], ["Mo", 2.137, 12.387, 23.801], ["N", 2.103, 10.254, 23.847], ["N", 4.33, 4.558, 23.751], ["N", 4.305, 12.141, 23.858], ["Mo", 4.322, 6.613, 23.686], ["Mo", 4.318, 1.497, 23.968], ["Mo", 4.341, 9.953, 23.872], ["Mo", 4.332, 5.102, 25.896], ["Mo", 2.134, 3.58, 26.141], ["Mo", 4.324, 2.139, 26.37], ["Mo", 2.127, 0.638, 26.172], ["Mo", 2.128, 10.07, 25.921], ["Mo", 4.326, 8.339, 25.968], ["Mo", 2.133, 6.749, 25.923], ["Mo", 4.325, 3.708, 28.383], ["Mo", 2.13, 2.095, 28.446], ["Mo", 4.323, 0.471, 28.388], ["Mo", 2.128, 11.563, 28.253], ["Mo", 4.324, 9.991, 28.207], ["Mo", 2.13, 8.405, 28.215], ["Mo", 4.325, 6.822, 28.229], ["Mo", 2.132, 5.263, 28.248], ["Mo", 4.324, 2.092, 30.598], ["Mo", 2.129, 0.488, 30.576], ["Mo", 4.323, 11.55, 30.531], ["Mo", 2.13, 9.981, 30.507], ["Mo", 4.324, 8.41, 30.501], ["Mo", 2.131, 6.844, 30.513], ["Mo", 4.325, 5.276, 30.525], ["Mo", 2.13, 3.686, 30.57], ["Mo", 4.316, 11.764, 25.984]]}, "run_times": ["r²SCAN relaxation of a bulk crystal, in our DFT code, 2 runs (1 to 6 atoms): 5 to 15 s each on 8 vCPUs (AMD EPYC).", "r²SCAN relaxation of the bulk crystals on their common plane lattice, in our DFT code (6 atoms): 49 s on 16 vCPUs (AMD EPYC).", "search for the stack's forms with the learned potentials PET-MAD-XS and PET-MAD, 8 runs (115 to 116 atoms): 353 to 1,114 s each on 16 vCPUs (AMD EPYC, Intel Xeon).", "r²SCAN relaxation of the stack, in our DFT code, 8 runs (114 to 116 atoms): 903 to 4,664 s each on 16 vCPUs (AMD EPYC, Intel Xeon).", "r²SCAN single point of a strained bulk crystal, in our DFT code (1 atoms): 50 s on 16 vCPUs (Intel Xeon).", "r²SCAN single point, in our DFT code (116 atoms): 86 s on one H100.", "r²SCAN relaxation of one of the parted halves, in our DFT code, 3 runs (40 to 76 atoms): 96 to 2,009 s each on 16 vCPUs (AMD EPYC, Intel Xeon).", "r²SCAN single point, in our DFT code, in which at least one calculation stopped for want of memory, 2 runs (76 atoms): 481 to 703 s each on 16 vCPUs (AMD EPYC, Intel Xeon 6975P-C).", "r²SCAN single point, in our DFT code, 2 runs (76 atoms): 1,294 to 2,205 s each on 32 vCPUs (Intel Xeon).", "PBEsol relaxation of a bulk crystal, in our DFT code (1 atoms): 5 s on 8 vCPUs (AMD EPYC).", "PBEsol single point, in our DFT code, 2 runs (40 to 76 atoms): 364 to 602 s each on 16 vCPUs (AMD EPYC).", "RPBE relaxation of a bulk crystal, in our DFT code (1 atoms): 5 s on 8 vCPUs (AMD EPYC).", "RPBE single point, in our DFT code, 2 runs (40 to 76 atoms): 406 to 614 s each on 16 vCPUs (AMD EPYC, Intel Xeon).", "r²SCAN single point, in our DFT code (40 atoms): 516 s on 16 vCPUs (AMD EPYC).", "PBEsol single point, in our DFT code (116 atoms): 35 s on one H100.", "RPBE single point, in our DFT code (116 atoms): 40 s on one H100.", "r²SCAN transmission in our DFT code (196 atoms): 100 s on one H100.", "PBEsol transmission in our DFT code (196 atoms): 81 s on one H100.", "LAK transmission in our DFT code (196 atoms): 109 s on one H100."]}